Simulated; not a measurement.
{"formula": "CaPd4SnP2", "space_group": "P4/mmm", "property": "band gap", "method": {"name": "HSE06, without phonons or spin–orbit coupling, but for the values that name the coupling", "program": "dft", "known_error": "In our tests HSE06 closed several narrow gaps, of up to 0.3 eV, and an optical one of 0.75 eV. A zero can also be false where the real crystal has a lower symmetry."}, "values": {"band_gap_eV": 0.0, "band_gap_with_spin_orbit_eV": 0.0}, "structure": {"cell": {"a": 4.246, "c": 7.847}, "sites": [["Ca", "1a", 0, 0, 0], ["Pd", "4i", 0, 0.5, 0.2889], ["Sn", "1b", 0, 0, 0.5], ["P", "2h", 0.5, 0.5, 0.1408]], "relaxed_in": "r²SCAN", "starting_structure": "a calculated one from the Alexandria database"}, "ground_state": {"method": "r²SCAN", "program": "dft", "energy_above_hull_meV_per_atom": 36, "band_gap_eV": 0.0, "band_gap_with_spin_orbit_eV": 0.0, "magnetic_order": "none"}, "notes_on_the_results": {"notes": ["When HSE06 is made self-consistent with spin–orbit coupling, there is still no gap."]}, "run_times": {"this_property": ["HSE06 single point with band energies (8 atoms, 128 k-points, bands at 5 k-points): 23 s on 16 vCPUs (AMD EPYC).", "r²SCAN+SOC single point with band energies (8 atoms, 192 k-points, with a search for the band edges over many further k-points): 12 s on 16 vCPUs (AMD EPYC).", "HSE06+SOC single point with band energies (8 atoms, 128 k-points, bands at 2 k-points): 2.0 min on 16 vCPUs (AMD EPYC).", "Together these used 42 vCPU-minutes."]}}